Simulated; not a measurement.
{"formula": "Cd4TeSe3", "space_group": "P-43m", "property": "point defect", "of": {"defect": "interstitial Se"}, "method": {"name": "HSE06 supercell at one k-point, with the atoms relaxed from where r²SCAN+rVV10 left them after a search in PBEsol, and corrected for its size, with r²SCAN+rVV10's changes of energy in a larger supercell of 96 atoms", "program": "VASP 6.6.1, with our DFT code for the band gap and the permittivities, and pydefect 0.10.1 for the correction", "known_error": "This sort of defect wasn't checked systematically, but donors' levels deeper than 0.1 eV were 0.3 eV from measured ones on average, and anion vacancies' 0.5 eV; those tests had no larger supercell and no relaxation in the hybrid."}, "notes": ["Charges from +4 to −2 were calculated, in a supercell of 48 atoms whose images lie 10.7 Å apart. There, at one mean-value k-point, away from Γ, VASP relaxed 38 defect structures with PBEsol, and then, with r²SCAN+rVV10, the best at each charge that the defect held. A relaxation stops, often at its first step in the second functional, once it is predicted to gain under 4 meV more in the first or 8 meV in the second, and that gain is counted. One that runs out of steps may have up to 50 meV left. The size correction (after Kumagai and Oba) uses a static permittivity of 10.2.", "Each charge's spin was chosen in PBEsol, at a k-point that splits degenerate levels, so a higher one may be the true one. Only its likeliest places were calculated, so a lower one may have been missed. Only the nearest neighbours are listed, so longer bonds may be left out.", "The remaining notes are on the crystal's structure and ground state.", "Without spin–orbit coupling, a narrow gap in r²SCAN+rVV10 of a compound of Sb, Te, Hg or Tl can be too wide as well as too narrow.", "With spin–orbit coupling a gap in r²SCAN+rVV10 is usually too narrow, so it needn't be nearer the real one than the gap without."], "caution": "Some of these results are doubtful; see the notes after them.", "values": {"host_band_gap_eV": 1.42, "stable_charges": [2, 1, 0], "transition_levels": [{"charges": "+2/+1", "above_valence_band_eV": 0.2, "below_conduction_band_eV": 1.22}, {"charges": "+1/0", "above_valence_band_eV": 0.21, "below_conduction_band_eV": 1.21}], "capture_of_a_carrier": {"charge_before": 1, "captures": "electron", "zero_phonon_line_eV": 1.21, "relaxation_energy_eV": 0.34, "mean_phonon_energy_meV": 23, "huang_rhys_factor": 14.8, "classical_barrier_to_nonradiative_capture_eV": 0.57, "emission_peak_if_radiative_eV": 0.87, "emission_width_at_300_K_eV": 0.32}}, "structure": {"cell": {"a": 6.206}, "sites": [["Cd", "4e", 0.2589, 0.2589, 0.2589], ["Te", "1a", 0, 0, 0], ["Se", "3c", 0, 0.5, 0.5]], "relaxed_in": "r²SCAN+rVV10", "starting_structure": "an ordered model of a disordered alloy, made by putting other elements into a structure from the Materials Project or the Crystallography Open Database and relaxing it with the learned potential PET-OMat"}, "ground_state": {"method": "r²SCAN+rVV10", "program": "our DFT code", "energy_above_hull_meV_per_atom": 11, "magnetic_order": "none"}, "notes_on_the_results": {"notes": ["VASP then relaxed the perfect cell and seven of the defect's structures in HSE06, on the same lattice but without dispersion forces. The perfect cell's atoms moved by up to 0.01 Å, which gained 0.00 eV, and the defect's structures were given the same moves beforehand. The valence-band top is the perfect cell's highest level, moved by r²SCAN's step from its k-point to the true top. The gap of 1.42 eV is HSE06's by our DFT code on r²SCAN's structure, plus the 0.02 eV by which relaxing widened it at the cell's k-point. These values leave out spin–orbit coupling, which narrows the ground state's gap by 0.16 eV.", "With r²SCAN+rVV10, VASP also relaxed the states that are stable or nearly so in a larger supercell, of 96 atoms whose images lie 15.2 Å apart, and corrected them likewise. That changed their energies by +0.03 eV at +2, −0.02 eV at +1 and +0.03 eV at 0. HSE06 wasn't run in that cell, and its energies at those charges are given the same changes.", "As the Fermi level rises through the gap, the defect's charge goes from +2 to +1, then 0. (+2/+1) lies 0.20 eV above the valence-band top and 1.22 eV below the conduction-band bottom. (+1/0) lies 0.21 eV above the valence-band top and 1.21 eV below the conduction-band bottom. No negative state was found to be stable in the gap.", "Counting from the valence-band top, the study from r²SCAN+rVV10's energies, in HSE06's gap of 1.40 eV on r²SCAN's structure, has (+2/+1) at 0.08 eV; (+1/0) at 0.20 eV.", "At a charge of 0, it has 1 Se at 2.34 Å and 2 Cd at 2.61 to 2.64 Å, and one Se atom has moved 1.3 Å away from it. At a charge of +1, with one unpaired electron and 74% of the atoms' spin on two Se, it has 1 Se at 2.27 Å and 1 Cd at 2.69 Å, and one Se atom has moved 1.3 Å away from it. At a charge of +2, it has 1 Se at 2.35 Å, 1 Te at 2.60 Å and 1 Cd at 2.70 Å, and one Cd atom has moved 1.2 Å away from it.", "The defect's own relaxation in HSE06 gained 0.15 eV at +4, 0.04 eV at +3, 0.03 eV at +2, 0.02 eV at +1, 0.01 eV at 0, 0.01 eV at −1 and 0.01 eV at −2.", "At a charge of +1 the defect can capture an electron from the conduction-band bottom, which frees 1.21 eV. The atoms then move, by 3.9 amu^½ Å in mass-weighted distance, and give 0.34 eV to phonons, so the emission peaks at 0.87 eV. Of that relaxation, 0.09 eV is the correction for the cell's size, mostly for the ions' polarisation beyond it. The motion and its forces are only those within the cell. By the forces that set off that motion, the phonons' mean energy is 23 meV, and so the Huang–Rhys factor is 15. That makes the band 0.21 eV wide at half its height in the cold, and 0.32 eV at 300 K. The two states' parabolas cross 0.57 eV up, which is the classical barrier to capture without light. Any error in HSE06's gap passes into these energies. Stiff modes rule the phonons' mean energy, so the Huang–Rhys factor is a lower bound. In our one test, HSE06 put the emission of C in GaN 0.6 eV too low.", "That near the valence-band top, and at so high a charge, (+2/+1) may not lie in the gap at all, given the error of the correction for the cell's size.", "The charge +1 is stable by only 0.01 eV, which is within this method's error, so it may not be stable at all.", "Another form of this crystal is 3 meV per atom lower, so this one may be unstable to a distortion that this supercell can't hold."]}, "run_times": {"this_property": ["Our DFT code, r²SCAN single point, 2 runs (8 atoms): 8 s (54 k-points) and 12 s (256 k-points) on 4 vCPUs (AMD EPYC).", "Our DFT code, r²SCAN single point with band energies, 3 runs (8 atoms, 5×5×5 k-mesh): from 9 s (bands at 2 k-points) to 17 s (bands at 36 k-points) on 4 vCPUs (AMD EPYC), summing to 36 s.", "Our DFT code, HSE06 single point with band energies (8 atoms, 54 k-points, bands at 1 k-point): 26 s on 16 vCPUs (AMD EPYC).", "Our DFT code, r²SCAN DFPT Γ-point phonons, permittivity and Born charges with their ground state (8 atoms, 5×5×5 k-mesh, 7×7×7 k-mesh for the density and further k-points of its own for the field's response): 76 s on 16 vCPUs (AMD EPYC).", "pydefect, finite-size charge corrections, 45 runs: 2 to 4 s each on 4 vCPUs, summing to 1.9 min.", "Its runs, timed or not, include those on the perfect crystal, and the semilocal search for the defect's structures."]}}